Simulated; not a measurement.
{"material": "Pnma Co₂Si(001) on Fm-3m HoS(100)", "family": "joints between two conductors", "design": {"substrate": "HoS", "film": "Co2Si", "fit": 1}, "method": "One abrupt interface between two stoichiometric slabs in vacuum, at 0 K, with the film strained to the substrate. Indices are on the axes of each space group's standard setting. Each crystal was relaxed beforehand in r²SCAN+rVV10 in VASP. The learned potential PET-MAD ranked its faces and endings, and with D3 chose the arrangement, and but for magnetic metals and some other magnets set the film's thinning and inner displacements and each slab's far face, which DFT holds as they are. r²SCAN+rVV10 in our DFT code (PAW, 480 eV, dipole correction) relaxed up to 6 Å on each side of the interface, and the same atoms of each slab alone, for up to three pairs of endings. The values are those of the pair with the highest work of separation less the cost of its two cuts, which is the potential's less what the bare slabs gain in DFT.", "check_against_measurements": {"summary": "The works were compared with published values for 30 pairs. The 6 pairs of solid elements, whose values rest on estimated surface energies, were 0.27 J/m² off (root mean square), but the 24 of a metal on a carbide, nitride or boride, mostly measured as liquid drops and then raised by 28% (the median by which the solid metals' calculated surface energies exceed their liquids' measured surface tensions), were 1.3 J/m² too high on average, and their differences hardly beat predicting none (1.15 against 1.26 J/m²). The work functions of 41 faces, nearly all of elements, were 0.31 eV off, and 0.11 eV too low on average. Works between other compounds, and the distance, are unchecked. About a fifth of the library was added after this comparison: most of its magnets, ordered alloys and semimetals, every crystal of over 24 atoms, and those with Pr, Nd or a noble gas.", "properties": {"work of separation": {"bar": "missed, with an error in a change of 1.18 J/m², against a bar of 0.45 and 1.44 for predicting no change", "least_change_taken_as_resolved": "1.45 J/m²"}, "contact potential": {"bar": "missed, with an error in a change of 0.41 eV, against a bar of 0.30 and 0.82 for predicting no change", "least_change_taken_as_resolved": "0.45 eV"}}}, "warnings": ["Co₂Si is taken to have no magnetic order, and so has no spin here, whether or not r²SCAN would give it a moment.", "The 4f electrons of Ho are held in the core, as for a trivalent atom, by pslibrary's PAW files with an added f projector that was set by agreement with VASP.", "Nothing tests how far the two crystals would react in time, or whether this interface could be grown. Other faces, endings or oxygen contents can give very different values."], "caution": "Some of these results are doubtful; see the notes after them.", "substrate": {"formula": "HoS", "space_group": "Fm-3m", "lattice_lengths_A": [5.457, 5.457, 5.457], "face": "(100)", "cells_in_the_ending": 1, "outer_planes_before_relaxing": "HoS, HoS at 2.7 Å", "on_the_relaxed_bare_face": "each element's outermost atom lies at a depth of 0.0 Å for S and 0.4 Å for Ho", "bare_work_function_eV": 2.45}, "film": {"formula": "Co2Si", "space_group": "Pnma", "lattice_lengths_A": [4.798, 3.659, 6.982], "face": "(001)", "cells_in_the_ending": 1, "outer_planes_before_relaxing": "CoSi, Co at 1.1 Å, Co at 1.5 Å, CoSi at 2.4 Å", "on_the_relaxed_bare_face": "each element's outermost atom lies at a depth of 0.0 Å for Co and 0.1 Å for Si", "note": "The lattice lengths are the unstrained crystal's, and the bare levels the strained film's.", "bare_work_function_eV": 4.87}, "fit": "6 cells of Co₂Si(001) on 7 of HoS(100), with [120] along [01-3], in 104.2 Å² and 214 atoms; the film is strained by +3.3% and −4.2% in the plane and +0.3% along its normal", "values": {"work_of_separation_J_per_m2": 2.24, "shortest_distance_across_A": 2.33, "contact_potential_eV": 2.42}, "standard_errors": {}, "definitions": {"work_of_separation_J_per_m2": "The energy to part the interface into two relaxed slabs, with the film still strained.", "shortest_distance_across_A": "The shortest distance between an atom of the substrate and one of the film.", "contact_potential_eV": "The film's work function less the substrate's, on the bare faces that join."}, "search": ["the learned potential PET-MAD, with D3's dispersion, relaxed 32 placings, and has a work of separation of 2.31 J/m² for this one", "HoS ends, before relaxing and in one cell of its face, in HoS, HoS at 2.7 Å", "Co₂Si ends, before relaxing and in one cell of its face, in CoSi, Co at 1.1 Å, Co at 1.5 Å, CoSi at 2.4 Å", "the potential has no spin, and was given Y in place of Ho"], "other_endings": [], "bonding": "shortest distance across 2.33 Å (Co–S, the film's atom first); contacts within 1.17 times their covalent radii and 0.7 Å of both atoms' shortest: Co–S 1.9 per nm² at 2.33–2.34 Å, Co–Ho 12.5 per nm² at 2.44–3.38 Å, Si–Ho 7.7 per nm² at 2.74–3.32 Å", "structure": {"cell_A": [[3.859, 7.718, 0.0], [-11.576, 3.859, 0.0], [0.0, 0.0, 40.32]], "symbols": "Ho S Ho S Ho S Ho S Ho S Ho S Ho S Ho S Ho S Ho S Ho S Ho S Ho S Ho S Ho S Ho S Ho S Ho S Ho S Ho S Ho S Ho S Ho S Ho S Ho S Ho S Ho S Ho S Ho S Ho S Ho S Ho S Ho S Ho S Ho S Co Si Co Co Si Co Co Si Co Co Si Co Co Si Co Co Si Co Co Si Co Co Si Co Co Si Co Co Si Co Co Si Co Co Si Co Co Si Co Co Si Co Co Si Co Co Si Co Co Si Co Co Si Co Co Si Co Co Si Co Co Si Co Co Si Co Co Si Co Co Si Co Co Si Co Co Si Co Co Si Co Co Si Co Co Si Co Co Si Co Co Si Co Co Si Co Co Si Co Co Si Co Co Si Co Co Si Co Co Si Co Co Si Co Co Si Co Co Si Co Co Si Co Co Si Co Co Si Co Co Si Co Co Si Co Co Si Co Co Si Co Co Si Co", "substrate_atoms": 70, "positions_from_the_learned_potential_A": [[-7.72, 3.86, 7.18], [-5.79, 5.79, 6.86], [-5.79, 5.79, 9.74], [-7.72, 3.86, 9.81], [-7.72, 3.86, 12.53], [-5.79, 5.79, 12.53], [-5.79, 5.8, 15.21], [-7.72, 3.86, 15.35], [-7.55, 3.81, 18.72], [-5.82, 5.79, 17.88], [-7.72, 7.72, 7.18], [-5.79, 9.65, 6.86], [-5.79, 9.65, 9.74], [-7.72, 7.72, 9.81], [-7.72, 7.72, 12.53], [-5.79, 9.65, 12.53], [-5.79, 9.65, 15.26], [-7.73, 7.72, 15.36], [-7.77, 7.77, 18.51], [-5.81, 9.73, 17.94], [-3.86, 3.86, 7.18], [-1.93, 5.79, 6.86], [-1.93, 5.79, 9.74], [-3.86, 3.86, 9.81], [-3.86, 3.86, 12.53], [-1.93, 5.79, 12.53], [-1.93, 5.8, 15.33], [-3.86, 3.87, 15.37], [-3.83, 3.84, 18.48], [-1.96, 5.83, 18.15], [-3.86, 7.72, 7.18], [-5.79, 1.93, 6.86], [-1.93, 9.65, 9.74], [-3.86, 7.72, 9.81], [-3.86, 7.72, 12.53], [-5.79, 1.93, 12.53], [-5.79, 1.93, 15.28], [-3.86, 7.72, 15.34], [-4.11, 7.72, 18.89], [-1.91, 9.56, 17.97], [-0.0, 0.0, 7.18], [-9.65, 5.79, 6.86], [-9.65, 5.79, 9.74], [-0.0, 0.0, 9.81], [0.0, 0.0, 12.53], [-9.65, 5.79, 12.53], [-9.65, 5.79, 15.33], [-11.57, 3.87, 15.32], [0.01, 0.08, 18.95], [-9.62, 5.78, 18.14], [-0.0, 3.86, 7.18], [1.93, 5.79, 6.86], [1.93, 5.79, 9.74], [-0.0, 3.86, 9.81], [0.0, 3.86, 12.53], [1.93, 5.79, 12.53], [1.93, 5.81, 15.24], [0.0, 3.87, 15.36], [-0.01, 3.87, 18.24], [1.91, 5.83, 17.93], [-0.0, 7.72, 7.18], [-1.93, 1.93, 6.86], [-1.93, 1.93, 9.74], [-0.0, 7.72, 9.81], [0.0, 7.72, 12.53], [-1.93, 1.93, 12.53], [-1.94, 1.93, 15.23], [-0.01, 7.72, 15.33], [0.03, 7.69, 18.88], [-1.9, 1.91, 17.91], [-1.1, 9.05, 33.46], [-6.23, 3.21, 33.34], [-2.07, 7.12, 32.58], [-3.39, 9.07, 32.21], [-1.21, 9.16, 31.28], [-6.36, 3.42, 31.04], [-2.46, 7.63, 30.2], [-3.77, 9.64, 29.92], [-5.46, 2.01, 29.09], [-6.75, 3.94, 28.66], [-2.49, 7.73, 27.89], [-3.75, 9.58, 27.61], [-1.22, 9.22, 26.7], [-6.33, 3.34, 26.42], [-2.09, 7.13, 25.66], [-3.38, 9.06, 25.25], [-1.19, 9.16, 24.41], [-6.38, 3.45, 24.13], [-2.47, 7.66, 23.31], [-3.76, 9.62, 23.1], [-5.46, 2.06, 22.14], [-6.78, 3.96, 21.63], [-2.5, 7.89, 21.11], [-3.93, 9.72, 20.89], [-1.74, 3.26, 33.46], [-3.01, 5.14, 33.34], [-2.71, 1.33, 32.58], [-4.03, 3.28, 32.21], [-1.85, 3.37, 31.28], [-3.14, 5.35, 31.04], [-3.1, 1.84, 30.2], [-4.41, 3.85, 29.92], [-2.25, 3.94, 29.09], [-3.53, 5.87, 28.66], [-3.14, 1.94, 27.89], [-4.4, 3.79, 27.61], [-1.86, 3.43, 26.7], [-3.12, 5.27, 26.42], [-2.72, 1.34, 25.64], [-4.0, 3.27, 25.23], [-1.85, 3.36, 24.38], [-3.13, 5.39, 24.1], [-3.1, 1.84, 23.23], [-4.39, 3.84, 23.1], [-2.28, 3.95, 22.06], [-3.55, 5.92, 21.67], [-3.25, 2.1, 20.99], [-4.56, 3.98, 20.87], [-4.31, 7.12, 33.46], [-5.59, 9.0, 33.34], [-5.28, 5.19, 32.58], [-6.6, 7.14, 32.21], [-4.42, 7.23, 31.28], [-5.72, 9.21, 31.04], [-5.67, 5.7, 30.2], [-6.98, 7.71, 29.92], [-4.82, 7.8, 29.09], [-6.1, 9.73, 28.66], [-5.71, 5.8, 27.89], [-6.97, 7.65, 27.61], [-4.43, 7.29, 26.7], [-5.69, 9.13, 26.42], [-5.29, 5.2, 25.64], [-6.59, 7.11, 25.24], [-4.43, 7.21, 24.4], [-5.74, 9.23, 24.13], [-5.68, 5.7, 23.23], [-6.99, 7.68, 23.1], [-4.84, 7.8, 22.11], [-6.15, 9.72, 21.74], [-5.83, 5.94, 20.96], [-7.07, 7.82, 20.87], [-6.89, 10.98, 33.46], [-0.44, 1.28, 33.34], [-7.86, 9.05, 32.58], [2.4, 7.14, 32.21], [-7.0, 11.09, 31.28], [-0.57, 1.49, 31.04], [-8.25, 9.56, 30.2], [2.02, 7.71, 29.92], [-11.25, 3.94, 29.09], [-0.96, 2.01, 28.66], [-8.28, 9.66, 27.89], [2.03, 7.65, 27.61], [-7.0, 11.14, 26.7], [-0.55, 1.41, 26.42], [-7.87, 9.05, 25.65], [2.43, 7.12, 25.25], [-7.0, 11.09, 24.39], [-0.56, 1.53, 24.1], [-8.26, 9.58, 23.26], [2.03, 7.68, 23.13], [-11.27, 3.96, 22.06], [-0.92, 2.07, 21.68], [-8.44, 9.76, 21.01], [1.92, 7.87, 20.93], [-7.53, 5.19, 33.46], [-8.8, 7.07, 33.34], [-8.5, 3.26, 32.58], [-9.82, 5.21, 32.21], [-7.64, 5.3, 31.28], [-8.93, 7.28, 31.04], [-8.89, 3.77, 30.2], [-10.2, 5.78, 29.92], [-8.03, 5.87, 29.09], [-9.32, 7.8, 28.66], [-8.93, 3.87, 27.89], [-10.19, 5.72, 27.61], [-7.65, 5.36, 26.7], [-8.91, 7.2, 26.42], [-8.52, 3.29, 25.65], [-9.82, 5.22, 25.19], [-7.64, 5.3, 24.38], [-8.98, 7.29, 24.11], [-8.9, 3.79, 23.27], [-10.22, 5.82, 22.85], [-8.03, 5.88, 22.07], [-9.34, 7.82, 21.71], [-9.12, 3.99, 21.08], [-10.22, 5.9, 20.48], [1.48, 5.19, 33.46], [0.2, 7.07, 33.34], [0.5, 3.26, 32.58], [-0.81, 5.21, 32.21], [1.36, 5.3, 31.28], [0.07, 7.28, 31.04], [0.11, 3.77, 30.2], [-1.19, 5.78, 29.92], [0.97, 5.87, 29.09], [-0.31, 7.8, 28.66], [0.08, 3.87, 27.89], [-1.18, 5.72, 27.61], [1.36, 5.36, 26.7], [0.1, 7.2, 26.42], [0.48, 3.28, 25.64], [-0.82, 5.21, 25.19], [1.37, 5.3, 24.4], [0.03, 7.27, 24.12], [0.09, 3.83, 23.27], [-1.23, 5.82, 22.81], [0.98, 5.91, 22.09], [-0.35, 7.82, 21.7], [0.01, 4.03, 21.04], [-1.38, 5.76, 20.45]], "relaxed_positions_A": [[-7.72, 3.86, 7.18], [-5.79, 5.79, 6.86], [-5.79, 5.79, 9.74], [-7.72, 3.86, 9.81], [-7.72, 3.86, 12.53], [-5.79, 5.79, 12.53], [-5.8, 5.8, 15.21], [-7.73, 3.87, 15.32], [-7.59, 3.83, 18.69], [-5.83, 5.8, 17.85], [-7.72, 7.72, 7.18], [-5.79, 9.65, 6.86], [-5.79, 9.65, 9.74], [-7.72, 7.72, 9.81], [-7.72, 7.72, 12.53], [-5.79, 9.65, 12.53], [-5.8, 9.66, 15.26], [-7.73, 7.73, 15.33], [-7.77, 7.77, 18.46], [-5.84, 9.76, 17.91], [-3.86, 3.86, 7.18], [-1.93, 5.79, 6.86], [-1.93, 5.79, 9.74], [-3.86, 3.86, 9.81], [-3.86, 3.86, 12.53], [-1.93, 5.79, 12.53], [-1.93, 5.8, 15.35], [-3.87, 3.87, 15.33], [-3.87, 3.88, 18.43], [-1.97, 5.83, 18.09], [-3.86, 7.72, 7.18], [-5.79, 1.93, 6.86], [-1.93, 9.65, 9.74], [-3.86, 7.72, 9.81], [-3.86, 7.72, 12.53], [-5.79, 1.93, 12.53], [-5.8, 1.93, 15.28], [-3.87, 7.72, 15.31], [-4.17, 7.78, 18.91], [-1.94, 9.58, 17.94], [-0.0, 0.0, 7.18], [-9.65, 5.79, 6.86], [-9.65, 5.79, 9.74], [-0.0, 0.0, 9.81], [0.0, 0.0, 12.53], [-9.65, 5.79, 12.53], [-9.67, 5.8, 15.34], [-11.58, 3.87, 15.29], [-0.04, 0.12, 18.96], [-9.64, 5.79, 18.08], [-0.0, 3.86, 7.18], [1.93, 5.79, 6.86], [1.93, 5.79, 9.74], [-0.0, 3.86, 9.81], [0.0, 3.86, 12.53], [1.93, 5.79, 12.53], [1.92, 5.8, 15.26], [-0.01, 3.87, 15.34], [-0.02, 3.87, 18.2], [1.9, 5.84, 17.92], [-0.0, 7.72, 7.18], [-1.93, 1.93, 6.86], [-1.93, 1.93, 9.74], [-0.0, 7.72, 9.81], [0.0, 7.72, 12.53], [-1.93, 1.93, 12.53], [-1.93, 1.94, 15.25], [-0.01, 7.73, 15.29], [-0.0, 7.67, 18.88], [-1.94, 1.93, 17.9], [-1.08, 9.03, 33.46], [-6.22, 3.2, 33.35], [-2.06, 7.11, 32.58], [-3.37, 9.06, 32.22], [-1.2, 9.15, 31.29], [-6.35, 3.41, 31.04], [-2.45, 7.62, 30.2], [-3.75, 9.62, 29.92], [-5.45, 2.0, 29.1], [-6.73, 3.93, 28.67], [-2.48, 7.72, 27.89], [-3.74, 9.56, 27.61], [-1.2, 9.2, 26.71], [-6.32, 3.33, 26.43], [-2.09, 7.13, 25.64], [-3.38, 9.06, 25.23], [-1.18, 9.14, 24.39], [-6.36, 3.44, 24.12], [-2.46, 7.66, 23.29], [-3.77, 9.63, 23.05], [-5.44, 2.03, 22.09], [-6.76, 3.95, 21.62], [-2.48, 7.85, 21.08], [-3.87, 9.7, 20.83], [-1.73, 3.25, 33.46], [-3.0, 5.13, 33.35], [-2.7, 1.32, 32.58], [-4.02, 3.27, 32.22], [-1.84, 3.36, 31.29], [-3.13, 5.34, 31.04], [-3.09, 1.83, 30.2], [-4.4, 3.84, 29.92], [-2.23, 3.93, 29.1], [-3.52, 5.86, 28.67], [-3.13, 1.93, 27.89], [-4.38, 3.77, 27.61], [-1.85, 3.41, 26.71], [-3.11, 5.26, 26.43], [-2.72, 1.34, 25.62], [-4.0, 3.27, 25.21], [-1.84, 3.34, 24.36], [-3.1, 5.36, 24.09], [-3.09, 1.81, 23.21], [-4.38, 3.84, 23.04], [-2.26, 3.91, 22.02], [-3.54, 5.9, 21.65], [-3.23, 2.08, 20.97], [-4.52, 3.95, 20.79], [-4.3, 7.1, 33.46], [-5.57, 8.99, 33.35], [-5.27, 5.18, 32.58], [-6.59, 7.13, 32.22], [-4.41, 7.22, 31.29], [-5.7, 9.2, 31.04], [-5.66, 5.69, 30.2], [-6.97, 7.7, 29.92], [-4.81, 7.79, 29.1], [-6.09, 9.72, 28.67], [-5.7, 5.79, 27.89], [-6.96, 7.63, 27.61], [-4.42, 7.27, 26.71], [-5.68, 9.12, 26.43], [-5.29, 5.2, 25.63], [-6.59, 7.12, 25.22], [-4.41, 7.2, 24.38], [-5.73, 9.21, 24.13], [-5.66, 5.7, 23.23], [-6.98, 7.67, 23.05], [-4.81, 7.78, 22.05], [-6.12, 9.7, 21.72], [-5.81, 5.92, 20.95], [-7.07, 7.8, 20.79], [-6.87, 10.96, 33.46], [-0.43, 1.27, 33.35], [-7.84, 9.04, 32.58], [2.42, 7.13, 32.22], [-6.98, 11.08, 31.29], [-0.56, 1.48, 31.04], [-8.23, 9.55, 30.2], [2.04, 7.7, 29.92], [-11.24, 3.93, 29.1], [-0.94, 2.0, 28.67], [-8.27, 9.65, 27.89], [2.05, 7.63, 27.61], [-6.99, 11.13, 26.71], [-0.53, 1.4, 26.43], [-7.87, 9.05, 25.64], [2.43, 7.12, 25.24], [-6.98, 11.07, 24.38], [-0.53, 1.52, 24.09], [-8.24, 9.56, 23.26], [2.05, 7.67, 23.11], [-11.25, 3.92, 22.02], [-0.89, 2.05, 21.65], [-8.41, 9.75, 21.0], [1.92, 7.86, 20.91], [-7.52, 5.17, 33.46], [-8.79, 7.06, 33.35], [-8.49, 3.25, 32.58], [-9.8, 5.2, 32.22], [-7.63, 5.29, 31.29], [-8.92, 7.27, 31.04], [-8.88, 3.76, 30.2], [-10.18, 5.77, 29.92], [-8.02, 5.86, 29.1], [-9.31, 7.79, 28.67], [-8.91, 3.86, 27.89], [-10.17, 5.7, 27.61], [-7.63, 5.34, 26.71], [-8.89, 7.19, 26.43], [-8.52, 3.29, 25.63], [-9.81, 5.22, 25.18], [-7.63, 5.29, 24.37], [-8.97, 7.26, 24.08], [-8.9, 3.79, 23.26], [-10.23, 5.84, 22.75], [-8.01, 5.86, 22.02], [-9.32, 7.81, 21.69], [-9.09, 3.96, 21.06], [-10.16, 5.85, 20.36], [1.49, 5.17, 33.46], [0.22, 7.06, 33.35], [0.52, 3.25, 32.58], [-0.8, 5.2, 32.22], [1.38, 5.29, 31.29], [0.08, 7.27, 31.04], [0.13, 3.76, 30.2], [-1.18, 5.77, 29.92], [0.98, 5.86, 29.1], [-0.3, 7.79, 28.67], [0.09, 3.86, 27.89], [-1.17, 5.7, 27.61], [1.37, 5.34, 26.71], [0.11, 7.19, 26.43], [0.48, 3.28, 25.62], [-0.82, 5.21, 25.19], [1.38, 5.28, 24.39], [0.03, 7.25, 24.11], [0.09, 3.83, 23.24], [-1.23, 5.82, 22.72], [1.01, 5.9, 22.06], [-0.34, 7.78, 21.66], [0.04, 4.02, 21.0], [-1.39, 5.73, 20.34]], "largest_force_eV_per_A": 0.041}, "notes_on_the_results": {"known_limit": "Where our DFT code holds a lanthanide's 4f shell in the core, it uses pslibrary's PAW files with an added f projector. That projector was set by agreement with VASP, so a repeat in VASP isn't wholly independent. ", "warnings": ["Co₂Si relaxed to a volume 6% under that of the measured structure from which it started."]}, "run_times": ["structure search with the learned potential PET-MAD and D3 (214 atoms): 378 s on 16 vCPUs (AMD EPYC).", "r²SCAN+rVV10 relaxation of a slab in our DFT code, 3 runs (70 to 214 atoms): 59 to 611 s each on 16 vCPUs (AMD EPYC, Intel Xeon).", "r²SCAN+rVV10 single point of a slab in our DFT code (214 atoms): 445 s on 60 vCPUs (Intel Xeon).", "r²SCAN+rVV10 single point of a slab in our DFT code, 2 runs (70 to 144 atoms): 143 to 430 s each on 16 vCPUs (Intel Xeon)."]}